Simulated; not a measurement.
{"material": "amorphous Zn₀.₈Ta₀.₂O₁.₃ on InSb", "family": "amorphous insulators on silicon, germanium and other cubic channels", "design": {"channel": "InSb", "host": "Zn", "guest": "Ta", "share": 0.2, "nitrogen": 0}, "what": "one periodic stack of amorphous Zn₀.₈Ta₀.₂O₁.₃ and InSb(001), with two interfaces", "formula": "In48Ta18Zn72O129Sb40", "method": "A stack is periodic, with two abrupt interfaces on InSb(001), and has no native oxide, interlayer, hydrogen or fixed charge. Both of the channel's faces end in In. The insulator has just enough extra anions to take the electrons of the faces' cut bonds. The insulator was melted and quenched between the faces by the learned potential PET-MAD, with every mass set to 25 u, under restraints that keep the channel whole, its back bonds free of anions, the anions apart and the film unpolarised. Then r²SCAN relaxed it for up to about eight steps at one k-point, with the channel's inner planes held, and lined up the two sides by the potentials at their atoms. The insulator's edges are medians over 6 cells of the glass alone, which PET-MAD quenched and r²SCAN relaxed. They are from PBE0 with 1/ε∞ of exact exchange, in one snapshot of PET-MAD's zero-point and 300 K vibrations. The channel's edges are HSE06's at r²SCAN's lattice, with the valence edge raised as spin–orbit coupling raises r²SCAN's. The code is our DFT code, but for the channel's lattice and spin–orbit shift and the glass's ε∞, which are VASP's.", "check_against_measurements": {"summary": "This method failed its check, against internal photoemission from one group on 12 channels and photoemission from seven groups on silicon. Between channels, a change in the insulator's conduction edge over the channel's valence edge was 0.68 eV off (root mean square), where 0.5 was allowed and predicting no change gives 0.70. A change of insulator was 0.69 eV off for electrons, against 0.64, and 0.87 for holes, against 0.92. Without silica, both were about twice as far off as predicting no change. Against internal photoemission, the conduction edges of insulators other than silica lay 0.5 eV too low on silicon, on average, and 0.5 eV too high on germanium. Barriers for holes were 0.7 eV too high on average, and Al₂O₃'s and HfO₂'s on silicon 0.9 to 2.3 eV too high. Nine of the alloy channels weren't compared, SiGe among them. The channel's gap, which the barrier for electrons subtracts, is unchecked, as are the density, the permittivity and the bonds.", "properties": {}}, "caveats": ["The potential feels no long-range field, and it sets where the ions near the interface end up, and so the interface's dipole. Melting eight pairs again in r²SCAN moved their mean barriers by up to 0.7 eV, and the standard errors leave that out.", "A stack has a gap if r²SCAN gives it over 0.3 eV at its one k-point. The others are averaged in, and the mean is unsound if they are the majority.", "By our own rule, a cell is partly crystallised if its cations' strongest Bragg peak is over half a perfect crystal's. Glassy ones have 0.15 to 0.4 of it, and some lie between.", "The hybrid's gaps of these glasses can miss those of real films by about 2 eV either way. Silica's is 9.9 eV against a measured 8.9 (Afanas'ev and Stesmans, 2000)."], "caution": "Some of these results are doubtful; see the notes after them.", "this_stack": {"electron_barrier_ev": 1.267, "hole_barrier_ev": 2.983, "r2scan_gap_at_one_k_point_ev": 0.68}, "mean_of_all_stacks": {"electron_barrier_ev": 1.442, "hole_barrier_ev": 2.807, "percent_with_a_gap": 100.0}, "partly_crystallised": false, "strongest_bragg_peak_of_the_cations": 0.151, "mean_atom_of_the_channel_faces": {"bonds_to_insulator_anions": 2.438, "bonds_to_insulator_cations": 0.188, "bonds_along_the_face": 0.0, "share_with_under_four_bonds": 0.062}, "largest_force_left_ev_angstrom": 0.073, "quench_ps": 15.6, "structure_from_learned_potential": {"lattice_angstrom": [[13.113, 0.0, 0.0], [0.0, 13.113, 0.0], [0.0, 0.0, 35.518]], "sites_fractional": [["In", 0.0021, 0.0335, 0.4659], ["In", 0.2127, 0.226, 0.4495], ["In", 0.9589, 0.5235, 0.4715], ["In", 0.2819, 0.7929, 0.4569], ["In", 0.4856, 0.9982, 0.463], ["In", 0.8166, 0.26, 0.4652], ["In", 0.5394, 0.5331, 0.4507], ["In", 0.7451, 0.7528, 0.4635], ["Sb", 0.1007, 0.3862, 0.4176], ["Sb", 0.3761, 0.1274, 0.4138], ["Sb", 0.1207, 0.8871, 0.418], ["Sb", 0.3725, 0.628, 0.4144], ["Sb", 0.6411, 0.3644, 0.4201], ["Sb", 0.8748, 0.1189, 0.4093], ["Sb", 0.614, 0.8738, 0.4167], ["Sb", 0.8737, 0.6393, 0.4135], ["In", 0.0024, 0.2532, 0.3678], ["In", 0.2504, 0.9994, 0.3693], ["In", 0.0087, 0.7556, 0.3695], ["In", 0.2414, 0.4913, 0.3705], ["In", 0.507, 0.2562, 0.3706], ["In", 0.7389, 0.9917, 0.3688], ["In", 0.4992, 0.7503, 0.3682], ["In", 0.7505, 0.4991, 0.371], ["Sb", 0.125, 0.125, 0.323], ["Sb", 0.375, 0.375, 0.323], ["Sb", 0.125, 0.625, 0.323], ["Sb", 0.375, 0.875, 0.323], ["Sb", 0.625, 0.125, 0.323], ["Sb", 0.875, 0.375, 0.323], ["Sb", 0.625, 0.625, 0.323], ["Sb", 0.875, 0.875, 0.323], ["In", 0.0, 0.0, 0.2769], ["In", 0.25, 0.25, 0.2769], ["In", 0.0, 0.5, 0.2769], ["In", 0.25, 0.75, 0.2769], ["In", 0.5, 0.0, 0.2769], ["In", 0.75, 0.25, 0.2769], ["In", 0.5, 0.5, 0.2769], ["In", 0.75, 0.75, 0.2769], ["Sb", 0.125, 0.375, 0.2307], ["Sb", 0.375, 0.125, 0.2307], ["Sb", 0.125, 0.875, 0.2307], ["Sb", 0.375, 0.625, 0.2307], ["Sb", 0.625, 0.375, 0.2307], ["Sb", 0.875, 0.125, 0.2307], ["Sb", 0.625, 0.875, 0.2307], ["Sb", 0.875, 0.625, 0.2307], ["In", 0.0, 0.25, 0.1846], ["In", 0.25, 0.0, 0.1846], ["In", 0.0, 0.75, 0.1846], ["In", 0.25, 0.5, 0.1846], ["In", 0.5, 0.25, 0.1846], ["In", 0.75, 0.0, 0.1846], ["In", 0.5, 0.75, 0.1846], ["In", 0.75, 0.5, 0.1846], ["Sb", 0.125, 0.125, 0.1384], ["Sb", 0.375, 0.375, 0.1384], ["Sb", 0.125, 0.625, 0.1384], ["Sb", 0.375, 0.875, 0.1384], ["Sb", 0.625, 0.125, 0.1384], ["Sb", 0.875, 0.375, 0.1384], ["Sb", 0.625, 0.625, 0.1384], ["Sb", 0.875, 0.875, 0.1384], ["In", 0.9974, 0.0017, 0.093], ["In", 0.2579, 0.2481, 0.0907], ["In", 0.0065, 0.493, 0.0913], ["In", 0.2557, 0.7438, 0.0956], ["In", 0.5029, 0.002, 0.0894], ["In", 0.7513, 0.2459, 0.0905], ["In", 0.506, 0.4906, 0.0918], ["In", 0.751, 0.7479, 0.0923], ["Sb", 0.1477, 0.3862, 0.0443], ["Sb", 0.3992, 0.1435, 0.0404], ["Sb", 0.1192, 0.8588, 0.0552], ["Sb", 0.3986, 0.642, 0.0532], ["Sb", 0.6223, 0.3629, 0.0421], ["Sb", 0.8749, 0.1181, 0.044], ["Sb", 0.6275, 0.8666, 0.0418], ["Sb", 0.8788, 0.6227, 0.0475], ["In", 0.0413, 0.2276, 0.01], ["In", 0.2416, 0.0111, 0.0258], ["In", 0.0089, 0.7354, 0.9983], ["In", 0.2897, 0.5282, 0.0015], ["In", 0.503, 0.2924, 0.9715], ["In", 0.802, 0.9367, 0.0021], ["In", 0.4979, 0.7593, 0.9884], ["In", 0.7329, 0.5166, 0.0031], ["O", 0.9396, 0.5606, 0.5865], ["O", 0.1445, 0.0998, 0.4762], ["O", 0.5357, 0.8084, 0.932], ["O", 0.2598, 0.4794, 0.797], ["Zn", 0.359, 0.9374, 0.6766], ["O", 0.5958, 0.7923, 0.7842], ["O", 0.2282, 0.3153, 0.9106], ["Zn", 0.3015, 0.9498, 0.756], ["Zn", 0.8609, 0.9018, 0.5373], ["Zn", 0.7572, 0.0218, 0.9208], ["O", 0.6806, 0.5199, 0.7469], ["O", 0.0899, 0.7897, 0.7088], ["O", 0.9854, 0.2557, 0.9567], ["Ta", 0.8369, 0.6462, 0.5578], ["Zn", 0.3642, 0.3141, 0.8815], ["O", 0.9919, 0.9511, 0.5933], ["Zn", 0.3604, 0.6841, 0.7619], ["Zn", 0.899, 0.2841, 0.6242], ["Zn", 0.9086, 0.4115, 0.6915], ["O", 0.6395, 0.5195, 0.6786], ["O", 0.6697, 0.7108, 0.6854], ["O", 0.2762, 0.8097, 0.7742], ["O", 0.3947, 0.397, 0.587], ["Zn", 0.3285, 0.0735, 0.5958], ["Ta", 0.5144, 0.5268, 0.9534], ["O", 0.627, 0.1113, 0.6083], ["O", 0.9176, 0.31, 0.566], ["O", 0.5857, 0.5095, 0.611], ["Zn", 0.1762, 0.3575, 0.8225], ["Zn", 0.6614, 0.1779, 0.785], ["O", 0.8932, 0.7834, 0.5717], ["O", 0.9391, 0.9579, 0.7289], ["O", 0.2682, 0.992, 0.6347], ["Zn", 0.039, 0.4728, 0.561], ["Zn", 0.1777, 0.1912, 0.883], ["O", 0.3034, 0.5163, 0.5359], ["O", 0.0416, 0.5756, 0.7586], ["Ta", 0.7599, 0.025, 0.8399], ["Zn", 0.752, 0.8334, 0.675], ["O", 0.1399, 0.1758, 0.6223], ["Zn", 0.6748, 0.4013, 0.6412], ["O", 0.3105, 0.0294, 0.8003], ["Zn", 0.1685, 0.0659, 0.5271], ["O", 0.4855, 0.6598, 0.7312], ["O", 0.4858, 0.4503, 0.7587], ["O", 0.8616, 0.3915, 0.7418], ["O", 0.8163, 0.3976, 0.6423], ["Zn", 0.4066, 0.3745, 0.793], ["O", 0.758, 0.51, 0.5522], ["O", 0.8016, 0.9476, 0.645], ["O", 0.8695, 0.3536, 0.8157], ["O", 0.702, 0.6988, 0.5477], ["O", 0.4059, 0.6371, 0.9646], ["O", 0.4361, 0.4875, 0.6827], ["Zn", 0.9184, 0.0508, 0.7707], ["O", 0.8108, 0.4707, 0.9567], ["Zn", 0.0245, 0.0815, 0.6155], ["Zn", 0.0375, 0.9945, 0.9776], ["O", 0.087, 0.5113, 0.5077], ["O", 0.8092, 0.0439, 0.5507], ["O", 0.0776, 0.7413, 0.533], ["Zn", 0.926, 0.8127, 0.7311], ["O", 0.8571, 0.3024, 0.8922], ["Zn", 0.2861, 0.9769, 0.8484], ["O", 0.4796, 0.5491, 0.9025], ["Zn", 0.9658, 0.3044, 0.7775], ["O", 0.5636, 0.3107, 0.6426], ["Zn", 0.6171, 0.1965, 0.5207], ["Zn", 0.1422, 0.7595, 0.7607], ["Ta", 0.5376, 0.1671, 0.6435], ["Ta", 0.9957, 0.8352, 0.8322], ["Zn", 0.4671, 0.4292, 0.6332], ["Zn", 0.0166, 0.0815, 0.8462], ["O", 0.0406, 0.466, 0.9303], ["O", 0.5096, 0.5279, 0.5132], ["O", 0.788, 0.0941, 0.7924], ["O", 0.2952, 0.7555, 0.9115], ["Zn", 0.1997, 0.09, 0.668], ["O", 0.3507, 0.8515, 0.9854], ["O", 0.6088, 0.6113, 0.9798], ["Zn", 0.5645, 0.4727, 0.864], ["O", 0.6682, 0.159, 0.8457], ["O", 0.6534, 0.9044, 0.7121], ["O", 0.7631, 0.6409, 0.6173], ["Ta", 0.1633, 0.4464, 0.9075], ["O", 0.237, 0.629, 0.7394], ["O", 0.5002, 0.9999, 0.6579], ["O", 0.5381, 0.7205, 0.6194], ["Zn", 0.4289, 0.8185, 0.8992], ["Zn", 0.6505, 0.5722, 0.5231], ["O", 0.4163, 0.9597, 0.5704], ["O", 0.9978, 0.9358, 0.5151], ["O", 0.1506, 0.9032, 0.9489], ["Zn", 0.2235, 0.8575, 0.6242], ["Ta", 0.6347, 0.6248, 0.6378], ["Zn", 0.5844, 0.2327, 0.8822], ["O", 0.0302, 0.198, 0.8746], ["Ta", 0.9006, 0.1672, 0.549], ["O", 0.8645, 0.073, 0.869], ["Ta", 0.9258, 0.1844, 0.9188], ["O", 0.7953, 0.1471, 0.9385], ["Zn", 0.8834, 0.8021, 0.9232], ["O", 0.1686, 0.6989, 0.9835], ["O", 0.0419, 0.1351, 0.5551], ["O", 0.5848, 0.0695, 0.7637], ["O", 0.0066, 0.7831, 0.7788], ["O", 0.2168, 0.4066, 0.6345], ["O", 0.8874, 0.6356, 0.5101], ["O", 0.9453, 0.6892, 0.9479], ["Zn", 0.5875, 0.773, 0.7299], ["Zn", 0.4844, 0.7897, 0.8162], ["O", 0.4992, 0.2747, 0.5276], ["Zn", 0.4008, 0.6273, 0.5225], ["O", 0.6599, 0.3608, 0.8749], ["Zn", 0.0877, 0.9431, 0.7092], ["O", 0.9718, 0.8679, 0.8845], ["Zn", 0.0816, 0.9578, 0.9036], ["O", 0.8055, 0.8983, 0.8192], ["Zn", 0.365, 0.2294, 0.5272], ["Zn", 0.204, 0.419, 0.5084], ["O", 0.0322, 0.0567, 0.6727], ["O", 0.6536, 0.6257, 0.472], ["Zn", 0.3482, 0.5391, 0.8376], ["O", 0.4696, 0.2498, 0.9135], ["O", 0.2399, 0.5122, 0.9478], ["O", 0.9473, 0.8847, 0.9884], ["O", 0.1252, 0.0934, 0.9995], ["Zn", 0.3882, 0.7094, 0.6254], ["Zn", 0.3299, 0.6048, 0.9162], ["O", 0.8934, 0.5624, 0.6866], ["O", 0.7551, 0.2447, 0.5234], ["O", 0.3055, 0.7796, 0.5864], ["Zn", 0.1344, 0.3001, 0.6533], ["O", 0.0954, 0.7982, 0.609], ["O", 0.8725, 0.3972, 0.4856], ["O", 0.3273, 0.5739, 0.6232], ["Zn", 0.8987, 0.9982, 0.6788], ["O", 0.9057, 0.7116, 0.8349], ["Zn", 0.9266, 0.8432, 0.6236], ["Zn", 0.2487, 0.2924, 0.73], ["O", 0.7708, 0.893, 0.9451], ["Zn", 0.6665, 0.8292, 0.9101], ["O", 0.9922, 0.0544, 0.93], ["Ta", 0.5328, 0.5259, 0.7205], ["O", 0.1611, 0.3759, 0.563], ["Zn", 0.7603, 0.0374, 0.6042], ["O", 0.8166, 0.7236, 0.7509], ["O", 0.4328, 0.4118, 0.8445], ["O", 0.2478, 0.5408, 0.8769], ["Zn", 0.0023, 0.668, 0.6861], ["O", 0.2663, 0.2507, 0.8417], ["O", 0.7603, 0.8746, 0.4998], ["Zn", 0.7397, 0.8046, 0.7873], ["O", 0.7668, 0.7313, 0.8915], ["Zn", 0.3099, 0.1671, 0.7996], ["O", 0.4231, 0.4358, 0.9797], ["O", 0.4694, 0.76, 0.5404], ["Zn", 0.6723, 0.9694, 0.5269], ["Zn", 0.2712, 0.77, 0.8304], ["Zn", 0.8137, 0.3863, 0.5365], ["Zn", 0.1722, 0.6326, 0.5274], ["Zn", 0.7714, 0.6171, 0.7145], ["O", 0.2127, 0.434, 0.7141], ["O", 0.9003, 0.7818, 0.673], ["Zn", 0.0268, 0.1858, 0.7053], ["Zn", 0.9451, 0.3979, 0.8637], ["Zn", 0.1559, 0.2339, 0.5737], ["O", 0.1337, 0.6128, 0.6668], ["O", 0.2866, 0.7231, 0.5105], ["Ta", 0.5582, 0.0124, 0.7174], ["O", 0.6442, 0.9137, 0.5773], ["O", 0.9242, 0.1582, 0.4963], ["O", 0.6797, 0.324, 0.7874], ["Zn", 0.7658, 0.2811, 0.8466], ["O", 0.6038, 0.4133, 0.9477], ["O", 0.2273, 0.9837, 0.7105], ["O", 0.8639, 0.5229, 0.8829], ["O", 0.582, 0.0624, 0.5034], ["O", 0.2008, 0.9231, 0.5462], ["O", 0.3182, 0.7911, 0.6646], ["Zn", 0.9274, 0.6443, 0.7824], ["O", 0.1316, 0.8031, 0.8399], ["Ta", 0.0686, 0.8642, 0.5558], ["O", 0.9886, 0.3035, 0.6696], ["Zn", 0.2647, 0.5124, 0.6719], ["O", 0.2809, 0.3069, 0.4933], ["Ta", 0.163, 0.5009, 0.7576], ["O", 0.1755, 0.214, 0.6969], ["O", 0.1533, 0.5698, 0.5789], ["O", 0.4079, 0.1683, 0.6251], ["O", 0.0025, 0.9753, 0.8127], ["O", 0.6748, 0.9631, 0.8789], ["Ta", 0.7933, 0.6227, 0.8571], ["O", 0.3886, 0.863, 0.8505], ["O", 0.3839, 0.6724, 0.8173], ["O", 0.8204, 0.552, 0.8044], ["O", 0.2712, 0.1463, 0.5534], ["O", 0.5794, 0.1459, 0.6948], ["O", 0.9819, 0.1756, 0.7553], ["Zn", 0.7465, 0.3947, 0.9185], ["Zn", 0.596, 0.7791, 0.5683], ["O", 0.6607, 0.5796, 0.8506], ["Ta", 0.2419, 0.7989, 0.9586], ["O", 0.1812, 0.0393, 0.8761], ["Zn", 0.1172, 0.6589, 0.6166], ["Zn", 0.2171, 0.719, 0.6922], ["Ta", 0.7684, 0.4329, 0.7778], ["O", 0.8801, 0.1454, 0.608], ["O", 0.3706, 0.9035, 0.4898], ["O", 0.0888, 0.416, 0.8595], ["O", 0.1007, 0.3702, 0.7745], ["O", 0.3472, 0.2681, 0.7655], ["Zn", 0.9229, 0.5485, 0.9376], ["O", 0.4345, 0.9443, 0.7267], ["Zn", 0.5372, 0.9674, 0.6068], ["Ta", 0.2671, 0.472, 0.5899], ["Zn", 0.8679, 0.536, 0.6327], ["Zn", 0.4719, 0.4111, 0.5411], ["Ta", 0.3566, 0.8513, 0.5437]]}, "structure_after_r2scan": {"lattice_angstrom": [[13.113, 0.0, 0.0], [0.0, 13.113, 0.0], [0.0, 0.0, 35.518]], "sites_fractional": [["In", 0.9953, 0.04, 0.4655], ["In", 0.2087, 0.2293, 0.4495], ["In", 0.9525, 0.5267, 0.4706], ["In", 0.2782, 0.7933, 0.4563], ["In", 0.4772, 0.0039, 0.4638], ["In", 0.8067, 0.2665, 0.465], ["In", 0.5355, 0.5349, 0.4528], ["In", 0.7337, 0.7564, 0.4628], ["Sb", 0.0964, 0.3876, 0.4172], ["Sb", 0.3708, 0.1305, 0.4134], ["Sb", 0.1162, 0.8883, 0.4192], ["Sb", 0.3705, 0.6289, 0.4154], ["Sb", 0.6358, 0.3678, 0.4205], ["Sb", 0.8671, 0.1226, 0.4098], ["Sb", 0.6052, 0.8784, 0.4171], ["Sb", 0.8688, 0.6456, 0.4138], ["In", 0.9996, 0.2505, 0.3677], ["In", 0.2475, 0.9968, 0.3695], ["In", 0.0088, 0.7558, 0.3694], ["In", 0.2409, 0.4913, 0.3706], ["In", 0.5059, 0.2557, 0.3702], ["In", 0.7373, 0.9903, 0.3688], ["In", 0.4971, 0.7485, 0.3679], ["In", 0.7506, 0.5001, 0.3712], ["Sb", 0.125, 0.125, 0.323], ["Sb", 0.375, 0.375, 0.323], ["Sb", 0.125, 0.625, 0.323], ["Sb", 0.375, 0.875, 0.323], ["Sb", 0.625, 0.125, 0.323], ["Sb", 0.875, 0.375, 0.323], ["Sb", 0.625, 0.625, 0.323], ["Sb", 0.875, 0.875, 0.323], ["In", 0.0, 0.0, 0.2769], ["In", 0.25, 0.25, 0.2769], ["In", 0.0, 0.5, 0.2769], ["In", 0.25, 0.75, 0.2769], ["In", 0.5, 0.0, 0.2769], ["In", 0.75, 0.25, 0.2769], ["In", 0.5, 0.5, 0.2769], ["In", 0.75, 0.75, 0.2769], ["Sb", 0.125, 0.375, 0.2307], ["Sb", 0.375, 0.125, 0.2307], ["Sb", 0.125, 0.875, 0.2307], ["Sb", 0.375, 0.625, 0.2307], ["Sb", 0.625, 0.375, 0.2307], ["Sb", 0.875, 0.125, 0.2307], ["Sb", 0.625, 0.875, 0.2307], ["Sb", 0.875, 0.625, 0.2307], ["In", 0.0, 0.25, 0.1846], ["In", 0.25, 0.0, 0.1846], ["In", 0.0, 0.75, 0.1846], ["In", 0.25, 0.5, 0.1846], ["In", 0.5, 0.25, 0.1846], ["In", 0.75, 0.0, 0.1846], ["In", 0.5, 0.75, 0.1846], ["In", 0.75, 0.5, 0.1846], ["Sb", 0.125, 0.125, 0.1384], ["Sb", 0.375, 0.375, 0.1384], ["Sb", 0.125, 0.625, 0.1384], ["Sb", 0.375, 0.875, 0.1384], ["Sb", 0.625, 0.125, 0.1384], ["Sb", 0.875, 0.375, 0.1384], ["Sb", 0.625, 0.625, 0.1384], ["Sb", 0.875, 0.875, 0.1384], ["In", 0.9959, 0.0031, 0.0931], ["In", 0.2567, 0.2504, 0.09], ["In", 0.0041, 0.4944, 0.0915], ["In", 0.2542, 0.7459, 0.0958], ["In", 0.5035, 0.0027, 0.0886], ["In", 0.7497, 0.2475, 0.0906], ["In", 0.5045, 0.4924, 0.0919], ["In", 0.7496, 0.7484, 0.0921], ["Sb", 0.1424, 0.3863, 0.0434], ["Sb", 0.3988, 0.1463, 0.0381], ["Sb", 0.1192, 0.8619, 0.054], ["Sb", 0.3939, 0.6413, 0.0524], ["Sb", 0.6172, 0.3616, 0.0422], ["Sb", 0.8716, 0.1182, 0.0436], ["Sb", 0.622, 0.8642, 0.0412], ["Sb", 0.8753, 0.6217, 0.047], ["In", 0.0373, 0.2253, 0.0097], ["In", 0.2432, 0.0108, 0.0221], ["In", 0.0042, 0.7375, 0.9989], ["In", 0.2807, 0.5267, 0.0015], ["In", 0.4922, 0.2926, 0.9728], ["In", 0.7955, 0.9383, 0.0027], ["In", 0.4885, 0.7598, 0.9882], ["In", 0.7258, 0.5162, 0.0037], ["O", 0.9433, 0.5755, 0.5894], ["O", 0.1375, 0.1053, 0.4762], ["O", 0.5254, 0.8118, 0.9316], ["O", 0.2514, 0.4832, 0.7963], ["Zn", 0.3498, 0.9374, 0.6753], ["O", 0.5849, 0.7999, 0.7857], ["O", 0.2217, 0.3178, 0.9099], ["Zn", 0.2886, 0.9536, 0.7547], ["Zn", 0.8537, 0.9085, 0.5357], ["Zn", 0.7515, 0.0205, 0.9212], ["O", 0.6746, 0.5164, 0.7487], ["O", 0.0735, 0.7947, 0.7085], ["O", 0.9779, 0.2562, 0.9568], ["Ta", 0.8292, 0.6531, 0.5581], ["Zn", 0.3573, 0.3138, 0.8815], ["O", 0.981, 0.9561, 0.5929], ["Zn", 0.3472, 0.6885, 0.7598], ["Zn", 0.8885, 0.2905, 0.6237], ["Zn", 0.8991, 0.418, 0.691], ["O", 0.6413, 0.5346, 0.681], ["O", 0.6546, 0.7242, 0.6849], ["O", 0.2635, 0.8131, 0.7735], ["O", 0.3854, 0.3996, 0.5904], ["Zn", 0.3174, 0.0778, 0.597], ["Ta", 0.5077, 0.5263, 0.9533], ["O", 0.6137, 0.117, 0.6055], ["O", 0.9121, 0.3169, 0.5665], ["O", 0.576, 0.5158, 0.6142], ["Zn", 0.1719, 0.3572, 0.8218], ["Zn", 0.6495, 0.1773, 0.7857], ["O", 0.8817, 0.7898, 0.5717], ["O", 0.9221, 0.9614, 0.7286], ["O", 0.2582, 0.9919, 0.6349], ["Zn", 0.0331, 0.4762, 0.5598], ["Zn", 0.1683, 0.1957, 0.8829], ["O", 0.3067, 0.5086, 0.5367], ["O", 0.029, 0.5685, 0.7639], ["Ta", 0.7519, 0.0253, 0.8404], ["Zn", 0.7331, 0.8458, 0.6739], ["O", 0.1319, 0.1757, 0.6223], ["Zn", 0.6648, 0.4112, 0.6422], ["O", 0.2979, 0.0314, 0.7994], ["Zn", 0.1625, 0.0702, 0.5266], ["O", 0.476, 0.6647, 0.732], ["O", 0.4793, 0.463, 0.7644], ["O", 0.8566, 0.392, 0.7415], ["O", 0.8071, 0.4042, 0.6424], ["Zn", 0.3935, 0.3767, 0.792], ["O", 0.7558, 0.5144, 0.5559], ["O", 0.7843, 0.9576, 0.6439], ["O", 0.8657, 0.3522, 0.816], ["O", 0.6949, 0.7029, 0.5475], ["O", 0.3996, 0.6371, 0.9638], ["O", 0.4463, 0.4787, 0.6867], ["Zn", 0.9058, 0.0535, 0.771], ["O", 0.8029, 0.4738, 0.9567], ["Zn", 0.0128, 0.0868, 0.6149], ["Zn", 0.0304, 0.995, 0.978], ["O", 0.0812, 0.5168, 0.5073], ["O", 0.8019, 0.0511, 0.5495], ["O", 0.0645, 0.748, 0.5321], ["Zn", 0.9046, 0.8179, 0.7322], ["O", 0.8496, 0.3037, 0.8924], ["Zn", 0.2704, 0.9783, 0.847], ["O", 0.4735, 0.5475, 0.9021], ["Zn", 0.9622, 0.3077, 0.7767], ["O", 0.5591, 0.3132, 0.6422], ["Zn", 0.6088, 0.2032, 0.5225], ["Zn", 0.1283, 0.7702, 0.76], ["Ta", 0.5292, 0.1716, 0.6427], ["Ta", 0.9796, 0.8392, 0.8313], ["Zn", 0.4571, 0.4313, 0.6359], ["Zn", 0.0151, 0.0813, 0.8469], ["O", 0.0337, 0.4683, 0.9286], ["O", 0.5057, 0.5332, 0.5145], ["O", 0.7707, 0.0869, 0.7911], ["O", 0.2875, 0.7554, 0.9112], ["Zn", 0.1887, 0.0905, 0.6684], ["O", 0.3405, 0.8549, 0.9849], ["O", 0.6023, 0.6098, 0.9796], ["Zn", 0.5552, 0.471, 0.8633], ["O", 0.6611, 0.1582, 0.8467], ["O", 0.6439, 0.9134, 0.7145], ["O", 0.7548, 0.6486, 0.6177], ["Ta", 0.1571, 0.4494, 0.9064], ["O", 0.2194, 0.6353, 0.7381], ["O", 0.4931, 0.0022, 0.6572], ["O", 0.5257, 0.7238, 0.6186], ["Zn", 0.4189, 0.8221, 0.8987], ["Zn", 0.6468, 0.5726, 0.5247], ["O", 0.4074, 0.9647, 0.5701], ["O", 0.9903, 0.9438, 0.5152], ["O", 0.14, 0.9003, 0.948], ["Zn", 0.2139, 0.856, 0.6228], ["Ta", 0.6258, 0.6345, 0.6385], ["Zn", 0.5773, 0.233, 0.8832], ["O", 0.0215, 0.2006, 0.8749], ["Ta", 0.8927, 0.1746, 0.5481], ["O", 0.8584, 0.0751, 0.8677], ["Ta", 0.9178, 0.1855, 0.9189], ["O", 0.7866, 0.1481, 0.9376], ["Zn", 0.874, 0.7998, 0.9235], ["O", 0.1648, 0.6966, 0.9838], ["O", 0.0338, 0.141, 0.555], ["O", 0.5631, 0.079, 0.7631], ["O", 0.9913, 0.7837, 0.778], ["O", 0.1938, 0.4086, 0.6324], ["O", 0.8824, 0.6355, 0.5116], ["O", 0.9427, 0.6911, 0.948], ["Zn", 0.578, 0.7791, 0.7311], ["Zn", 0.4699, 0.7915, 0.8158], ["O", 0.4902, 0.2816, 0.5284], ["Zn", 0.3933, 0.6302, 0.5226], ["O", 0.6519, 0.3604, 0.8752], ["Zn", 0.0698, 0.9475, 0.7082], ["O", 0.96, 0.8669, 0.8839], ["Zn", 0.0698, 0.9557, 0.9037], ["O", 0.8042, 0.8976, 0.82], ["Zn", 0.3579, 0.2314, 0.5277], ["Zn", 0.1973, 0.4222, 0.5081], ["O", 0.0155, 0.0594, 0.6721], ["O", 0.6552, 0.6216, 0.4728], ["Zn", 0.3412, 0.5416, 0.8371], ["O", 0.4618, 0.2495, 0.9141], ["O", 0.2343, 0.5108, 0.9471], ["O", 0.9404, 0.8862, 0.9899], ["O", 0.1225, 0.0929, 0.9977], ["Zn", 0.3756, 0.7069, 0.6255], ["Zn", 0.3237, 0.6053, 0.916], ["O", 0.8822, 0.5692, 0.6869], ["O", 0.7478, 0.2516, 0.5241], ["O", 0.3002, 0.7812, 0.5858], ["Zn", 0.1223, 0.2987, 0.6536], ["O", 0.0853, 0.8008, 0.6071], ["O", 0.8666, 0.4016, 0.4861], ["O", 0.3147, 0.5708, 0.6277], ["Zn", 0.882, 0.0024, 0.6783], ["O", 0.8895, 0.7137, 0.8342], ["Zn", 0.9089, 0.8537, 0.6224], ["Zn", 0.2148, 0.2977, 0.7345], ["O", 0.7643, 0.8922, 0.9455], ["Zn", 0.6583, 0.828, 0.9114], ["O", 0.9822, 0.0543, 0.9301], ["Ta", 0.5292, 0.5298, 0.7242], ["O", 0.1527, 0.3789, 0.5619], ["Zn", 0.7491, 0.0474, 0.6023], ["O", 0.8007, 0.723, 0.7512], ["O", 0.422, 0.412, 0.8443], ["O", 0.2393, 0.5459, 0.8761], ["Zn", 0.9812, 0.6826, 0.6839], ["O", 0.26, 0.2487, 0.8415], ["O", 0.7518, 0.8781, 0.4995], ["Zn", 0.7295, 0.8056, 0.7895], ["O", 0.7572, 0.7277, 0.8932], ["Zn", 0.3021, 0.169, 0.7975], ["O", 0.4158, 0.4366, 0.9804], ["O", 0.4626, 0.7649, 0.5392], ["Zn", 0.6643, 0.9741, 0.5256], ["Zn", 0.257, 0.7723, 0.8297], ["Zn", 0.8073, 0.3923, 0.5366], ["Zn", 0.1605, 0.6412, 0.5258], ["Zn", 0.7563, 0.6175, 0.7136], ["O", 0.1911, 0.4415, 0.7122], ["O", 0.8828, 0.7949, 0.6723], ["Zn", 0.0113, 0.1875, 0.7045], ["Zn", 0.9403, 0.3978, 0.8643], ["Zn", 0.1465, 0.2376, 0.5738], ["O", 0.1068, 0.6252, 0.6625], ["O", 0.2784, 0.7229, 0.5101], ["Ta", 0.5454, 0.0184, 0.7169], ["O", 0.6364, 0.9183, 0.5764], ["O", 0.9177, 0.1677, 0.4959], ["O", 0.675, 0.3216, 0.7888], ["Zn", 0.7586, 0.2822, 0.8469], ["O", 0.5957, 0.4106, 0.9484], ["O", 0.21, 0.9845, 0.7102], ["O", 0.8556, 0.522, 0.8834], ["O", 0.5728, 0.0691, 0.5041], ["O", 0.1935, 0.9268, 0.5461], ["O", 0.3057, 0.7916, 0.6643], ["Zn", 0.9142, 0.6449, 0.7827], ["O", 0.1174, 0.8067, 0.8382], ["Ta", 0.0608, 0.8703, 0.5557], ["O", 0.9766, 0.3071, 0.6696], ["Zn", 0.2152, 0.5214, 0.6681], ["O", 0.2744, 0.3095, 0.4936], ["Ta", 0.1543, 0.5081, 0.7575], ["O", 0.1608, 0.2142, 0.6974], ["O", 0.1539, 0.5774, 0.5768], ["O", 0.3963, 0.1721, 0.6276], ["O", 0.9929, 0.9786, 0.8119], ["O", 0.6695, 0.9613, 0.8789], ["Ta", 0.7838, 0.621, 0.8579], ["O", 0.3741, 0.8656, 0.8503], ["O", 0.3701, 0.676, 0.8161], ["O", 0.8121, 0.5487, 0.8054], ["O", 0.2634, 0.1498, 0.5541], ["O", 0.5749, 0.1486, 0.6933], ["O", 0.9687, 0.1773, 0.7549], ["Zn", 0.739, 0.3965, 0.9187], ["Zn", 0.5878, 0.7837, 0.5677], ["O", 0.6514, 0.5783, 0.8504], ["Ta", 0.2335, 0.7979, 0.9581], ["O", 0.1643, 0.0408, 0.8743], ["Zn", 0.0732, 0.6565, 0.6098], ["Zn", 0.1962, 0.7261, 0.689], ["Ta", 0.7646, 0.4295, 0.7786], ["O", 0.8691, 0.1517, 0.6077], ["O", 0.3624, 0.9057, 0.4896], ["O", 0.0836, 0.4171, 0.858], ["O", 0.1027, 0.3622, 0.772], ["O", 0.3311, 0.2735, 0.7641], ["Zn", 0.9162, 0.5509, 0.9381], ["O", 0.4204, 0.9496, 0.7251], ["Zn", 0.5292, 0.973, 0.6053], ["Ta", 0.258, 0.4744, 0.5904], ["Zn", 0.8564, 0.5417, 0.6323], ["Zn", 0.4511, 0.4173, 0.5407], ["Ta", 0.3498, 0.8555, 0.5435]]}, "definitions": "The barrier for holes is the channel's valence edge less the insulator's, and that for electrons is the insulator's conduction edge less the channel's. By our own rule, the glass's valence edge passes over one filled level for every 20 anions, which in oxides usually puts it 0.2 to 0.7 eV under the highest, and with nitrogen can put it further. Its conduction edge passes over up to as many empty levels that are spread over fewer than ten atoms.", "notes_on_the_results": {"caveats": ["The channel has next to no gap in this calculation, and any that the real one has would lower the barrier for electrons."]}, "run_times": ["r²SCAN and HSE06 on the channel's crystal in our DFT code (8 atoms): 59 s on 16 vCPUs (AMD EPYC).", "melt, quench and vibrations of the glass with PET-MAD, 6 runs (115 atoms): 2,824 to 3,117 s each on 4 vCPUs (AMD EPYC).", "r²SCAN relaxation of the glass in our DFT code, 6 runs (115 atoms): 147 to 1,244 s each on 16 vCPUs (AMD EPYC, Intel Xeon).", "levels of the glass in our DFT code, once with HSE06 and twice with dielectric-dependent PBE0, 6 runs (115 atoms): 307 to 850 s each on 16 vCPUs (AMD EPYC, Intel Xeon).", "melt and quench of the insulator on the channel with PET-MAD, 10 runs (307 atoms): 701 to 1,965 s each on 16 vCPUs (AMD EPYC, Intel Xeon).", "r²SCAN relaxation of the stack in our DFT code, 10 runs (307 atoms): 619 to 1,756 s each on 16 vCPUs (AMD EPYC, Intel Xeon)."]}